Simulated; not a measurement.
{"formula": "Rh6IrCu", "space_group": "C2/m", "property": "Mössbauer parameters", "of": {"nucleus": "193Ir"}, "method": {"name": "r²SCAN", "program": "dft", "known_error": "These runs use's own PAW data, which differ from the ground state's."}, "notes": ["Spin–orbit coupling is left out, which can move the gradients at and beside Ir. In our tests it moved some heavy elements' by next to nothing, and Bi's in Bi₂Se₃ by over half.", "Where the asymmetry is near 1, the signs and Vzz's axis say little."], "values": {"sites": {"Ir": {"isomer_shift_mm_per_s": 0.83, "quadrupole_splitting_mm_per_s": 0.41, "Vzz_1e21_V_per_m2": 2.3, "asymmetry": 0.97}}}, "structure": {"cell": {"a": 8.446, "b": 3.788, "c": 7.594, "beta": 116.75}, "sites": [["Rh", "4i", 0.2465, 0, 0.8716], ["Rh", "4i", 0.2522, 0, 0.3781], ["Rh", "4i", 0.4984, 0, 0.7527], ["Ir", "2a", 0, 0, 0], ["Cu", "2c", 0, 0, 0.5]], "relaxed_in": "r²SCAN", "starting_structure": "a calculated one from the Alexandria database"}, "ground_state": {"method": "r²SCAN", "program": "dft", "energy_above_hull_meV_per_atom": 20, "magnetic_order": "none"}, "notes_on_the_results": {"notes": ["The parameters are for atoms at rest. Velocities are for the γ ray of 73 keV. The splitting has the sign of eQVzz, for the ground level's tabulated quadrupole moment Q of +751 mb (Stone, IAEA, INDC(NDS)-0833, 2021).", "At Ir the asymmetry is so near 1 that the quadrupole splitting and Vzz have no sign.", "By Löwdin's projections in the DFT code, Ir's d orbitals hold 7.81 electrons, and dxy + dx²−y² − (dxz + dyz)/2 − dz² is −0.06, with z along the axis of Vzz. These counts move charge from anions to cations, so they compare only between sites with like neighbours, and to about 0.03 electron. A positive imbalance makes Vzz more positive, but uneven p orbitals, which aren't counted, often outweigh it.", "The isomer shift is against Ir metal, from the density at the nucleus by a straight line that is fitted to the measured shifts of 7 sites. So few sites make the known error itself unsure, and five of them are complex ions, which we calculated in salts of our own choice."]}, "run_times": {"this_property": ["r²SCAN single point with electric field gradients (8 atoms, 3,888 k-points): 44 s on 16 vCPUs (Intel Xeon).", "r²SCAN single point with electric field gradients on a coarser k-mesh as a check (8 atoms, 1,944 k-points): 73 s on 4 vCPUs (Intel Xeon).", "r²SCAN single point (8 atoms, 882 k-points): 15 s on 16 vCPUs (AMD EPYC).", "Together these used 21 vCPU-minutes."]}}